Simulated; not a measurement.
{"formula": "Cs2NiWS4", "space_group": "Fddd", "property": "electric field gradients and quadrupole couplings", "method": {"name": "r²SCAN+rVV10", "program": "our DFT code", "known_error": "In our tests on 74 crystals, 83 quadrupole couplings of various elements lay typically 10% from the measured ones, and within 25% four times in five, though small ones can be far off."}, "notes": ["The gradients are for atoms at rest. Vzz is the tensor's principal value of largest size. A coupling is the size of eQVzz/h, for the isotope's tabulated quadrupole moment Q (Stone, IAEA, INDC(NDS)-0833, 2021).", "Spin–orbit coupling is left out, which can move the gradients at and beside W. In our tests it moved some heavy elements' by next to nothing, and Bi's in Bi₂Se₃ by over half.", "The gradient at Ni is less sure than the known error says. In our repeats of gradients over 0.3 × 10²¹ V/m² that passed our other checks, our DFT code's and VASP's sizes differed by over a quarter at 17 of 48 sites of Ni and 12 of 44 of Ir, against 4% of all others.", "We haven't compared a gradient at W with measurement, so the known error doesn't cover it."], "caution": "The crystal's structure or ground state is in some doubt; see the notes after the results.", "structure": {"origin_choice": 2, "cell": {"a": 5.351, "b": 14.077, "c": 24.135}, "sites": [["Cs", "16g", 0.125, 0.125, 0.3011], ["Ni", "8a", 0.125, 0.125, 0.125], ["W", "8b", 0.125, 0.125, 0.625], ["S", "32h", 0.1239, 0.2835, 0.8233]], "relaxed_in": "r²SCAN+rVV10", "starting_structure": "a calculated one from the Alexandria database"}, "values": {"sites": {"Cs": {"Vzz_1e21_V_per_m2": -4.74, "asymmetry": 0.42, "isotope": "133Cs", "quadrupole_coupling_size_MHz": 0.393, "highest_NQR_line_MHz": 0.083}, "Ni": {"Vzz_1e21_V_per_m2": -2.56, "asymmetry": 0.16, "isotope": "61Ni", "quadrupole_coupling_size_MHz": 10.0, "highest_NQR_line_MHz": 5.05}, "W": {"Vzz_1e21_V_per_m2": -30.0, "asymmetry": 0.2}, "S": {"Vzz_1e21_V_per_m2": -2.95, "asymmetry": 0.49, "Vzz_axis": "at 85° to its shortest bond (to W)", "isotope": "33S", "quadrupole_coupling_size_MHz": 4.94, "highest_NQR_line_MHz": 2.57}}}, "ground_state": {"method": "r²SCAN+rVV10", "program": "our DFT code", "energy_above_hull_meV_per_atom": 0, "magnetic_order": "none"}, "notes_on_the_results": {"notes": ["By Löwdin's projections, S's p orbital along the axis of Vzz holds 1.58 electrons, and the two across it 1.49 each on average. These counts move charge from anions to cations, so they compare only between sites with like neighbours, and to about 0.03 electron. In our tests an imbalance of under 0.2 electron followed the gradient poorly.", "The remaining notes are on the crystal's structure and ground state.", "At its size, the gap in r²SCAN+rVV10 is typically 20 to 40% too narrow, by our tests, and can be under half the real one."]}, "run_times": {"this_property": ["Our DFT code, r²SCAN+rVV10 single point with electric field gradients (16 atoms, 80 k-points): 51 s on 4 vCPUs (Intel Xeon).", "Our DFT code, r²SCAN+rVV10 single point (16 atoms, 80 k-points): 66 s on 4 vCPUs (Intel Xeon).", "Together these used 7.8 vCPU-minutes."]}}